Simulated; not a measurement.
{"formula": "LiTlCuBr4", "space_group": "P-1", "property": "orbital make-up of the electronic states", "method": {"name": "r²SCAN+U+rVV10 (U = 3 eV on Cu), with Löwdin's projections of the states", "program": "our DFT code", "known_error": "In our tests on eleven compounds of Cr to Ni, VASP's U, which acts on other orbitals than our DFT code's, gave the d states 1 to 9 points more of the valence edge, in one made the lowest empty state another band's, and moved the d states' centre up by up to 0.4 eV and the anion's p down by up to 0.6 in the five where those were compared, while another choice of orbitals often changes a share by 10 to 60% of itself."}, "notes": ["Our DFT code projects the states on free atoms' orbitals, made orthogonal by Löwdin's method, and our own script averages over energy, so counts and shares are approximate.", "A shell's centre is the mean energy of the middle 80% of its filled states, over all its element's atoms, and its marks are the means around their 10% and 90% points. Its count includes its share of the bonds, so a formally empty shell has one too.", "Energies are from the valence-band top, and states are counted down to −12 eV, or −17 for Tl 6s, Tl 6p and Br 4p. A shell may have gaps between its marks, so its centre is a mean and needn't be a level. Weight in a distant band can pull a mark far out, and the centre too.", "The U lowers the filled states of the shell that it acts on and raises the empty ones, so these figures depend on its size.", "The shares of the highest filled and the lowest empty state are means over any states that are degenerate with them. Those within 0.3 eV can differ, since a flatter band nearby can outweigh that state.", "The rest of the states lies in shells that aren't named, such as most elements' outer s, or in no orbital, as between the atoms. Most metals' empty p shells aren't projected on, so their neighbours' counts and shares take in part of that weight.", "These states are calculated without spin–orbit coupling, which would split Br 4p and Tl 6p.", "The remaining notes are on the crystal's structure and ground state.", "In our tests on five chlorides and bromides, the gap in r²SCAN with a U was up to 1.5 eV too narrow.", "r²SCAN+U+rVV10 can choose the wrong magnetic order, or give one to a crystal that really has none.", "Where Cu is beyond divalent, the gap and the moments can be false: r²SCAN with a U gave both to LaCuO₃, whose films are paramagnetic metals (Wang et al., arXiv:2504.07369, 2025).", "With a U, an order of the d orbitals can distort a crystal far more than it really does."], "caution": "The crystal's structure or ground state is in some doubt; see the notes after the results.", "structure": {"cell": {"a": 6.667, "b": 7.983, "c": 8.354, "alpha": 111.13, "beta": 105.3, "gamma": 90.94}, "sites": [["Li", "2i", 0.2259, 0.3514, 0.3671], ["Tl", "2i", 0.2216, 0.2155, 0.8504], ["Cu", "2i", 0.325, 0.7129, 0.7515], ["Br", "2i", 0.0584, 0.7922, 0.5457], ["Br", "2i", 0.0954, 0.6326, 0.8934], ["Br", "2i", 0.3947, 0.0749, 0.2099], ["Br", "2i", 0.4892, 0.5496, 0.2918]], "relaxed_in": "r²SCAN+U+rVV10 (U = 3 eV on Cu)", "starting_structure": "a calculated one from the Alexandria database"}, "values": {"filled_shells": {"Tl 6s": {"electrons_per_atom": 2.0, "centre_eV": -3.39, "lower_mark_eV": -4.8, "upper_mark_eV": -0.4}, "Tl 6p": {"electrons_per_atom": 0.8, "centre_eV": null, "lower_mark_eV": null, "upper_mark_eV": -0.9}, "Cu 3d": {"electrons_per_atom": 9.5, "centre_eV": -3.35, "lower_mark_eV": -4.5, "upper_mark_eV": -1.4}, "Br 4p": {"electrons_per_atom": 5.5, "centre_eV": -1.68, "lower_mark_eV": -3.8, "upper_mark_eV": -0.4}}, "shares_within_0.3_eV_of_the_valence_band_top_percent": {"Br 4p": 80, "Tl 6s": 10, "Cu 3d": 8, "Tl 6p": 1, "the rest": 1}, "shares_within_0.3_eV_of_the_conduction_band_bottom_percent": {"Br 4p": 53, "Cu 3d": 42, "Tl 6p": 2, "Tl 6s": 1, "the rest": 3}, "shares_of_the_highest_filled_state_percent": {"Br 4p": 79, "Tl 6s": 12, "Cu 3d": 7, "Tl 6p": 1, "the rest": 1}, "shares_of_the_lowest_empty_state_percent": {"Br 4p": 50, "Cu 3d": 44, "Tl 6p": 2, "Tl 6s": 1, "the rest": 3}}, "ground_state": {"method": "r²SCAN+U+rVV10", "program": "our DFT code", "energy_above_hull_meV_per_atom": 57, "magnetic_order": "antiferromagnetic"}, "notes_on_the_results": {"notes": ["Part of Tl 6p lies far down, among the s bands, which pull its lower mark down to −14.1 eV, and can pull its centre too, which comes out at −4.24 eV, so neither is given as a value.", "The remaining notes are on the crystal's structure and ground state.", "The crystal's relaxation began in space group P2_1/m with 14 atoms in the primitive cell, and didn't keep that symmetry.", "The electrons with a U may settle in several states, and this is the lowest that a search found in this cell."]}, "run_times": {"this_property": ["Our DFT code, r²SCAN+U+rVV10 single point with density of states (28 atoms, 60 k-points, 315-point k-mesh for the density of states, spin-polarised): 2.0 min on 16 vCPUs (AMD EPYC)."]}}